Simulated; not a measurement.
{"formula": "MgCdSeS", "space_group": "R3m", "property": "lattice thermal conductivity", "of": {"temperature_K": 600}, "method": {"name": "the phonons' Boltzmann equation with three-phonon, four-phonon and isotope scattering, and wave-like tunnelling between branches, on forces from r²SCAN+rVV10", "program": "The DFT code, phono3py 4.13 and FourPhonon 1.3, with our own scripts for the force constants", "known_error": "In our tests near 300 K, some in PBEsol, crystals that were too anharmonic for this method or had imaginary modes came out at 0.3 to 4 times the measured value."}, "notes": ["Mg and Cd are ordered here on sites with like surroundings, over which a real sample may mix them at random. The conductivity is the ordered model's. Scattering by disorder is left out, so the disordered alloy's may be several times lower, above all where it mixes unlike masses.", "Wavevectors q are in the reciprocal axes of the conventional cell.", "The remaining notes are on the crystal's structure and ground state.", "The gap in r²SCAN+rVV10 is typically 20 to 30% too narrow, by our tests."], "caution": "Some of these results are doubtful; see the notes after them.", "structure": {"cell": {"a": 4.15, "c": 20.441}, "sites": [["Mg", "3a", 0, 0, 0], ["Cd", "3a", 0, 0, 0.4907], ["Se", "3a", 0, 0, 0.8745], ["S", "3a", 0, 0, 0.3667]], "relaxed_in": "r²SCAN+rVV10", "starting_structure": "a calculated one from the Alexandria database"}, "values": {"conductivity_W_per_m_K": null}, "ground_state": {"method": "r²SCAN+rVV10", "program": "dft", "energy_above_hull_meV_per_atom": 68, "magnetic_order": "none"}, "notes_on_the_results": {"notes": ["The conductivity isn't settled, since in displacements as large as thermal motion's at 600 K the cubic forces are 30.6% of the harmonic ones, and we trust force constants of the lattice at rest only up to 30%. Its phonons' widths are on average 3.9% of their frequencies. The fitted force constants give no imaginary phonon.", "The solution itself came to 3.63 W/(m K), as a mean over directions. That and the figures below may be far off, and count as no values. In our tests, crystals that were too anharmonic mostly came out at 0.4 to 0.9 times their measured conductivities, but CuI at 4 times. The force constants were fitted to the forces in 150 randomly displaced supercells, with Born charges found by perturbation theory with r²SCAN.", "By direction, the solution came to 4.08 W/(m K) in the plane of a and b, and 2.72 along c.", "The heat capacity is 1.60 MJ/(m³ K). In displacements as large as classical thermal motion's, the cubic forces are 31% of the harmonic ones. The strongest bonds set that figure, which says little of a loosely held atom. Over all the modes, most of which carry little heat, the phonons' widths are on average 3.9% of their frequencies, and would be 2.2% without four-phonon scattering. Four-phonon collisions make 31% of the scattering of those that carry the heat.", "Half of the heat is carried by phonons below 52 cm⁻¹, and nine tenths below 146, in a spectrum that reaches 356. Half is carried by free paths of over 11 nm, in modes that hold 3.6% of the heat capacity. Half is carried by phonons that are faster than 2.3 km/s, and half by those that live longer than 5.7 ps. These medians follow whichever modes still carry the heat, so more scattering can raise them.", "By frequency, in steps of 20 cm⁻¹ from zero, the shares of the heat are 14, 28, 12, 10, 7, 9, 9, 4, 2 and 1%, with 5% above 200. By branch, counted from the lowest at each wavevector, the first 6 carry 15, 22, 22, 21, 11 and 3%, and the other 6 together 5%.", "These are the 8 modes with the largest shares of the heat on this mesh of 3,249 wavevectors, each with its number of equivalent wavevectors, its frequency, speed and lifetime, and their joint share: branch 3 at q = (1/19, 0, 0), ×6, 22 cm⁻¹, 4.3 km/s, 56 ps, 3.8%; branch 3 at q = (0, 0, 1/3), ×2, 26 cm⁻¹, 4.8 km/s, 72 ps, 2.6%; branch 1 at q = (1/19, 0, 0), ×6, 10 cm⁻¹, 2.3 km/s, 110 ps, 2.1%; branch 2 at q = (1/19, 0, 0), ×6, 10 cm⁻¹, 2.0 km/s, 130 ps, 1.9%; branch 3 at q = (1/19, 0, 1/3), ×6, 30 cm⁻¹, 4.0 km/s, 34 ps, 1.9%; branch 2 at q = (0, 1/19, 1/3), ×6, 19 cm⁻¹, 2.7 km/s, 68 ps, 1.8%; branch 2 at q = (1/19, 0, 1/3), ×6, 16 cm⁻¹, 2.1 km/s, 100 ps, 1.6%; branch 3 at q = (0, 1/19, 1/3), ×6, 31 cm⁻¹, 3.8 km/s, 29 ps, 1.5%. The modes nearest Γ also stand for the longer waves that the mesh misses, so their shares, and those of the lowest frequencies, depend on the mesh. The four-phonon rates are sampled at random, so the lifetime and share of a mode that is scattered mostly that way can be far off.", "It would be 55% higher without four-phonon scattering, 1% higher with one isotope of each element, and 4% lower by relaxation times, which treat every collision as resisting the flow. Tunnelling between modes gives 4% of it, or 0.13 W/(m K), which is left out of the shares of the heat above. Our own correction for the longest sound waves, which phono3py's mesh samples poorly, gives 8% of the conductivity. In grains of 100 nm, whose walls scatter every phonon, it is 2.70 W/(m K), or 74% as much. Of the heat in those grains, tunnelling aside, half is carried below 75 cm⁻¹ and nine tenths below 162, and the lowest three branches carry 48%. With the bulk crystal's tunnelling, the conductivity within such a grain is 3.26 W/(m K) along a, 3.26 along b and 1.59 along c. Tunnelling isn't calculated again for the mean values without four-phonon scattering, with one isotope of each element and in grains, but is held at 0.13 W/(m K).", "By the fitted force constants, the lowest optical mode at Γ is 54 cm⁻¹, moving the atoms mostly perpendicular to c, with 42% of its kinetic energy on S, 34% on Mg and 17% on Cd; and the lowest mode of the waves that double the cell, at q = (0, 0, 3/2), is 28 cm⁻¹, moving the atoms mostly perpendicular to c, with 62% of its kinetic energy on Cd and 37% on Se. Under 40 cm⁻¹ the fit can be off by tens of cm⁻¹, and can hide a weak instability.", "A separate calculation of its harmonic spectrum, by frozen waves, found no imaginary mode at its own wavevectors."]}, "run_times": {"this_property": ["Drawing of randomly displaced supercells: 1 s on 4 vCPUs (Intel Xeon).", "r²SCAN+rVV10 single point, 62 runs: from 8 s (28 atoms, 12 k-points) to 28 s (32 atoms, 24 k-points) on 16 vCPUs (AMD EPYC), summing to 14 min.", "r²SCAN+rVV10 single point, 92 runs: from 11 s (16 atoms, 2×2×2 k-mesh) to 29 s (24 atoms, 12 k-points) on 4 vCPUs (AMD EPYC), summing to 33 min.", "r²SCAN DFPT permittivity and Born charges with their ground state (4 atoms, 196 k-points, further k-points of its own for the field's response): 42 s on 4 vCPUs (AMD EPYC).", "phono3py and FourPhonon, phonon Boltzmann transport with three-phonon scattering and randomly sampled four-phonon processes, after a fit of force constants to given forces (4 atoms, 3,249 three-phonon q-points): 2.2 min on 16 vCPUs (AMD EPYC).", "Together these used 6.5 vCPU-hours."]}}